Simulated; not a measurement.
{"material": "amorphous Sn₅₀Ge₂₈W₁₇Al₅ oxide", "nominal_atomic_percent": {"Al": 1.59, "Ge": 8.9, "O": 68.2, "Sn": 15.9, "W": 5.41}, "how_its_cells_were_made": "The learned potential PET-MAD-S 1.6 cooled 6 melts of about 100 atoms (starting temperature 3400 to 3800 K) at 75 to 83 K/ps, with its pressure corrected to DFT's, to 45% of their starting temperature, and then to 300 K in a few ps. VASP, in r²SCAN+rVV10 without spin, then relaxed each glass's atoms and volume at 0 K. Springs kept the hot anions from pairing. So fast a quench leaves more disorder than a real glass has, and the composition may really crystallise or unmix.", "cell": "Number 2 of 5. One cell's values scatter about the glass's.", "atoms_in_the_cell": {"Ge": 9, "O": 68, "Sn": 16, "W": 6}, "structure": {"method": "A learned potential's quench, last relaxed in r²SCAN+rVV10 by our DFT code.", "cubic_cell_side_angstrom": 11.113, "positions_angstrom": {"Ge": [[1.6, 6.55, 10.81], [10.17, 5.37, 9.14], [6.42, 8.75, 10.23], [11.1, 6.76, 2.33], [0.49, 10.41, 7.78], [3.94, 2.93, 6.82], [5.96, 5.56, 3.57], [8.16, 2.47, 7.56], [6.87, 6.24, 0.72]], "O": [[7.31, 8.0, 0.49], [0.57, 1.8, 5.21], [7.99, 10.3, 1.95], [3.45, 7.49, 7.99], [2.21, 10.84, 1.3], [6.35, 7.75, 8.79], [1.99, 6.79, 5.85], [3.05, 5.71, 10.41], [9.91, 2.15, 7.0], [6.14, 5.66, 10.33], [1.56, 2.36, 9.09], [8.46, 9.87, 7.77], [7.93, 2.42, 5.72], [5.52, 3.26, 6.13], [5.05, 10.09, 7.79], [8.82, 2.9, 1.56], [6.22, 0.27, 5.23], [8.78, 6.37, 9.42], [7.55, 6.39, 3.74], [1.15, 8.79, 8.01], [4.33, 2.18, 8.37], [7.16, 1.06, 7.97], [4.53, 7.81, 5.14], [5.23, 5.6, 7.78], [3.18, 10.36, 9.78], [8.29, 5.39, 1.11], [10.32, 1.27, 2.92], [5.81, 9.44, 3.37], [9.86, 7.64, 1.34], [4.68, 10.76, 1.27], [7.69, 6.19, 6.43], [10.57, 4.08, 10.18], [6.78, 10.4, 10.15], [9.65, 3.38, 4.19], [10.18, 5.76, 3.38], [2.01, 1.73, 2.65], [2.98, 9.69, 5.63], [4.58, 5.3, 4.52], [2.99, 4.39, 6.86], [10.37, 7.8, 5.91], [10.73, 0.08, 9.03], [0.87, 5.84, 1.13], [7.25, 9.04, 5.54], [7.94, 4.02, 8.26], [9.14, 0.21, 4.91], [5.58, 6.09, 1.93], [3.55, 1.88, 0.31], [0.5, 6.51, 9.4], [3.45, 8.46, 2.51], [3.57, 10.98, 3.67], [10.8, 10.09, 1.51], [3.44, 1.75, 5.63], [0.99, 10.64, 3.7], [0.83, 7.92, 3.27], [2.1, 0.11, 7.59], [1.79, 8.24, 0.01], [9.03, 0.35, 0.21], [8.95, 1.94, 9.34], [4.74, 8.24, 10.73], [0.3, 1.52, 0.44], [6.8, 3.95, 3.47], [4.83, 2.05, 2.96], [7.36, 1.21, 3.17], [9.14, 8.84, 3.8], [0.2, 10.44, 6.06], [6.58, 1.74, 0.51], [9.35, 9.22, 10.31], [10.56, 5.34, 7.42]], "Sn": [[11.01, 9.16, 4.5], [7.57, 10.35, 3.97], [2.09, 0.41, 5.22], [3.84, 6.1, 6.22], [6.74, 10.45, 6.96], [6.19, 2.25, 4.61], [7.22, 5.85, 8.29], [3.24, 9.46, 7.71], [0.63, 6.91, 7.2], [4.53, 6.56, 9.43], [8.7, 4.54, 2.84], [3.3, 9.36, 0.53], [3.09, 1.24, 9.52], [10.87, 2.19, 9.7], [8.45, 7.45, 5.23], [8.54, 11.06, 9.34]], "W": [[4.16, 9.17, 3.98], [7.97, 1.35, 1.38], [3.75, 1.06, 1.93], [0.6, 0.68, 2.0], [9.88, 1.88, 5.13], [9.28, 9.3, 0.94]]}}, "density": {"method": "The volume that VASP's r²SCAN+rVV10 gave after the learned potential's quench.", "known_error": "It was 4% from the measured density (root mean square) in 45 oxide glasses and dense films.", "g_per_cm3": 5.74}, "thermal_conductivity": {"method": "Calculated by the harmonic theory of Allen and Feldman, in r²SCAN+rVV10 without spin, by our plane-wave PAW DFT code. That relaxed the cell's atoms again at its volume, to 0.003 eV/Å, and found its force constants by perturbation theory, at 500 eV and Γ. They were interpolated to 4×4×4 wavevectors, with the long-ranged forces of the Born charges. A mode's diffusivity sums its couplings to the others by the heat flux, and we gave that sum's delta function a Gaussian's standard deviation of 1.1 meV, which is four spacings of the lower half of the modes. The modes have Bose–Einstein statistics, and the structure is frozen at every temperature. Anharmonicity, the long free paths of sound waves, any electrons' heat and a film's interfaces are left out.", "known_error": "It usually reads low, and it failed its check on films. For about 55 bulk oxide glasses at room temperature, it gave a median 0.8 of the measured value, and 0.65 to 1.1 for eight in ten. About a quarter of those were measured as diffusivities, which we multiplied by our own heat capacities. For 19 oxide and nitride films the median was 0.8 too, but that range was 0.5 to 1.6, and it predicted the changes between one laboratory's films no better than assuming none. In–Zn and In–Ga–Zn oxides read 0.45 to 0.75, and no oxide of Hf or Zr could be checked. Other temperatures are nearly unchecked, and the cold values can be much lower still, as Si₃N₄'s was at 100 K.", "at_300_k_w_per_m_k": 0.561, "along_x_y_and_z_at_300_k_w_per_m_k": [0.555, 0.518, 0.611], "by_temperature_w_per_m_k": {"100 K": 0.33, "150 K": 0.424, "200 K": 0.486, "250 K": 0.53, "300 K": 0.561, "400 K": 0.603, "500 K": 0.627, "600 K": 0.642}}, "dielectric_response": {"method": "Perturbation theory in r²SCAN+rVV10 by our DFT code, on a shifted 2×2×2 mesh, with the ions' part from the harmonic modes at Γ. One soft mode can dominate that part in a cell.", "known_error": "These weren't themselves checked against measurements. In 356 oxide cells both constants were a median 2% above those of a method in VASP, whose static constant erred by about 25% against measured oxides. That one was 1.6 to 1.8 times too high for five of nine films with much La or Zr, and only 0.4 to 0.6 of the four highest measured constants, those of Nb₂O₅, SrTa₂O₆, LaLuO₃ and a bismuth borate.", "electronic_dielectric_constant": 3.68, "static_dielectric_constant": 11.7, "mean_born_charges_e": {"Ge": 3.48, "O": -1.92, "Sn": 4.17, "W": 5.4}}, "notes_on_the_results": {"remarks": ["One melt gave no relaxation. The relaxation stalled."]}, "run_times": ["r²SCAN+rVV10 relaxation, perturbation theory with a field and Allen–Feldman sums in our DFT code (99 atoms): 628 s on 16 vCPUs (AMD EPYC)."]}